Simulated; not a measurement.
{"formula": "C3H12NNaO8P2", "space_group": "P-1", "property": "point defect", "of": {"defect": "O vacancy", "site": ["O", "2i", 0.3962, 0.3389, 0.5783]}, "method": {"name": "DD-RSH-CAM supercell at one k-point, with the atoms held where r²SCAN+rVV10 left them after a search in PBEsol, and corrected for its size", "program": "VASP 6.6.1, with our DFT code for the band gap and the permittivities, and pydefect 0.10.1 for the correction", "known_error": "Seven anion vacancies' levels were 0.2 eV from measured ones on average."}, "notes": ["Only the nearest neighbours are listed, so longer bonds may be left out.", "In our tests on nine oxides of Zn, Cd or main-group metals, DD-RSH-CAM's gap was always wider than the measured one, by 0.7 eV on average. So this gap may be too wide, and levels may lie nearer one edge or both than is given.", "The remaining notes are on the crystal's structure and ground state.", "The gap in r²SCAN+rVV10 is typically 20 to 30% too narrow, by our tests."], "caution": "Some of these results are doubtful; see the notes after them.", "values": {"host_band_gap_eV": 9.36, "stable_charges": null, "transition_levels": [{"charges": "+2/0", "above_valence_band_eV": null, "below_conduction_band_eV": null}, {"charges": "0/-2", "above_valence_band_eV": 7.4, "below_conduction_band_eV": 1.96}]}, "structure": {"cell": {"a": 5.827, "b": 9.062, "c": 9.229, "alpha": 85.86, "beta": 77.03, "gamma": 87.71}, "sites": [["Na", "2i", 0.2012, 0.3996, 0.3808], ["C", "2i", 0.1155, 0.0143, 0.8091], ["C", "2i", 0.1696, 0.9446, 0.6597], ["C", "2i", 0.3363, 0.8088, 0.6459], ["P", "2i", 0.2363, 0.6614, 0.7929], ["P", "2i", 0.3518, 0.744, 0.457], ["O", "2i", 0.0177, 0.3701, 0.1955], ["O", "2i", 0.1587, 0.6387, 0.4594], ["O", "2i", 0.261, 0.7279, 0.942], ["O", "2i", 0.3567, 0.8772, 0.3472], ["O", "2i", 0.3603, 0.2997, 0.9727], ["O", "2i", 0.3962, 0.3389, 0.5783], ["O", "2i", 0.4133, 0.5331, 0.7595], ["O", "2i", 0.4305, 0.1597, 0.3411], ["N", "2i", 0.0133, 0.1656, 0.7876], ["H", "2i", -0.0154, 0.9519, 0.8908], ["H", "2i", 0.0045, 0.9144, 0.6333], ["H", "2i", 0.0432, 0.785, 0.113], ["H", "2i", 0.1352, 0.2316, 0.7167], ["H", "2i", 0.1321, 0.8414, 0.2604], ["H", "2i", 0.2483, 0.0284, 0.5735], ["H", "2i", 0.2291, 0.3285, 0.0559], ["H", "2i", 0.2725, 0.0255, 0.8525], ["H", "2i", 0.3809, 0.3856, 0.9002], ["H", "2i", 0.4251, 0.7161, 0.9705], ["H", "2i", 0.3958, 0.4235, 0.6462], ["H", "2i", 0.4124, 0.0509, 0.3424]], "relaxed_in": "r²SCAN+rVV10", "starting_structure": "a measured one from the Crystallography Open Database"}, "ground_state": {"method": "r²SCAN+rVV10", "program": "our DFT code", "energy_above_hull_meV_per_atom": 109, "magnetic_order": "none"}, "notes_on_the_results": {"notes": ["Charges from +2 to −2 were calculated, in a supercell of 108 atoms whose images lie 9.7 Å apart. There, at one mean-value k-point, away from Γ, VASP relaxed 14 defect structures with PBEsol, and then, with r²SCAN+rVV10, the best at each charge that the defect held. A relaxation stops, often at its first step in the second functional, once it is predicted to gain under 4 meV more in the first or 8 meV in the second, and that gain is counted. One that runs out of steps may have up to 50 meV left. The size correction (after Kumagai and Oba) uses a static permittivity of 4.3 to 5.6 by axis. Of three sites it is on the one that is lowest at a charge of 0, by 0.32 and 0.50 eV in PBEsol. Its other charges were started only there, and on another site its levels may differ. Of the eight sites that O has, only three were calculated.", "VASP then ran DD-RSH-CAM on five of the defect's structures and on the perfect cell, with the atoms held. Those are the states that were stable in r²SCAN or might become so, and the hybrid hasn't tested any other charge. The valence-band top is the perfect cell's highest level, moved by r²SCAN's step from its k-point to the true top, and the gap of 9.4 eV is DD-RSH-CAM's by our DFT code. DD-RSH-CAM's share of exact exchange falls from 100% at short range to 41% at long range, which is the inverse of the crystal's electronic permittivity, and is half way between at 0.4 Å.", "The study in r²SCAN has these doubts. At a charge of +2, but for the move of the valence-band top to HSE06's, holes are bound hardly more deeply than in the perfect crystal, if at all, and may lie on the host. So that charge isn't counted. Whether a charge more positive than 0 is stable isn't known, since that turns on an energy that this method can't give. The hybrid ran only on its structures, so a level beside a charge of +2 isn't settled here either.", "As the Fermi level rises through the gap, the defect's charge seems to go from +2 to 0, then −2. (+2/0) isn't settled, and came out 2.65 eV above the valence-band top and 6.71 eV below the conduction-band bottom. It takes more than one electron at once (negative U), and there the charge +1 lies 0.20 eV higher. (0/−2) lies 7.40 eV above the valence-band top and 1.96 eV below the conduction-band bottom. It takes more than one electron at once (negative U), and there the charge −1 lies 1.15 eV higher.", "Counting from the valence-band top, the study from r²SCAN+rVV10's energies, in HSE06's gap of 6.7 eV, has (+2/0) at 0.86 eV; (0/−2) at 5.42 eV. That puts (+2/0) 5.82 eV and (0/−2) 1.25 eV below HSE06's conduction-band bottom. Not all of that study's levels are settled.", "At a charge of 0, one H atom nearby moves 1.1 Å, into the empty site, and then has 1 P at 1.42 Å. At a charge of −2, one H atom nearby moves 3.1 Å, into the empty site, and then has 1 H at 0.75 Å. At a charge of +2, its nearest H (at first 1.02 Å away) moves about 0.7 Å outwards.", "At a charge of +2, DD-RSH-CAM leaves a force of 2.2 eV/Å, net of any in the perfect cell, on an atom, so that state might gain up to some tenths of an eV by relaxing."]}, "run_times": {"this_property": ["Our DFT code, r²SCAN DFPT permittivity and Born charges with their ground state (54 atoms, 24 k-points, further k-points of its own for the field's response): 65 s on 16 vCPUs (AMD EPYC).", "Our DFT code, RPA@r²SCAN dielectric matrix at one q-point with its ground state (54 atoms, 2 k-points, 1,975 empty bands, 150 eV screening cutoff): 2.5 min on 16 vCPUs (Intel Xeon).", "Our DFT code, DD-RSH-CAM single point (54 atoms, 12 k-points): 99 s on 16 vCPUs (AMD EPYC).", "Our DFT code, r²SCAN single point, 2 runs (54 atoms): 8 s (24 k-points) and 18 s (84 k-points) on 16 vCPUs (AMD EPYC).", "Our DFT code, r²SCAN single point with band energies, 2 runs (54 atoms, 24 k-points): 17 s (bands at 29 k-points) and 20 s (bands at 85 k-points) on 16 vCPUs (AMD EPYC).", "Our DFT code, HSE06 single point (54 atoms, 12 k-points): 1.9 min on 16 vCPUs (AMD EPYC).", "Our DFT code, r²SCAN single point with band energies (54 atoms, 40 k-points, bands at 4 k-points): 12 s on 16 vCPUs (AMD EPYC).", "Our DFT code, r²SCAN DFPT Γ-point phonons, permittivity and Born charges with their ground state (54 atoms, 24 k-points, further k-points of its own for the field's response): 2.5 min on 16 vCPUs (AMD EPYC).", "pydefect, finite-size charge corrections, 19 runs: 2 to 3 s each on 4 vCPUs, summing to 46 s.", "Its runs, timed or not, include those on the perfect crystal, and the semilocal search for the defect's structures."]}}